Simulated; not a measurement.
{"formula": "GdCu2ScO2Se2", "space_group": "P4mm", "property": "altermagnetism and spin splitting", "method": {"name": "r²SCAN", "program": "dft", "known_error": "Its classing of a given order agreed with a second analysis for all 137 antiferromagnets in our tests, so it is as sure as the calculated order and structure."}, "notes": ["In the calculated order, spins are opposed in all of the Gd–Gd pairs at 3.80 Å and in none at 5.37 Å. The real crystal's pattern can be another.", "The remaining notes are on the crystal's structure and ground state.", "The gap in r²SCAN is typically 20 to 30% too narrow, by our tests.", "r²SCAN can choose the wrong magnetic order, or give one to a crystal that really has none."], "structure": {"cell": {"a": 3.797, "c": 8.742}, "sites": [["Gd", "1a", 0, 0, 0], ["Cu", "2c", 0.5, 0, 0.3726], ["Sc", "1b", 0.5, 0.5, 0.754], ["O", "2c", 0.5, 0, 0.8573], ["Se", "1a", 0, 0, 0.554], ["Se", "1b", 0.5, 0.5, 0.1822]], "relaxed_in": "r²SCAN", "starting_structure": "a calculated one from the Open Quantum Materials Database"}, "values": {"is_altermagnet": false, "largest_spin_moment_within_a_sphere_μB": 6.84}, "ground_state": {"method": "r²SCAN", "program": "dft", "energy_above_hull_meV_per_atom": 57, "magnetic_order": "antiferromagnetic"}, "notes_on_the_results": {"notes": ["It isn't an altermagnet, since a translation takes one spin's atoms to the other's, which makes the two spins' bands the same at every k-point. None of the orders that were searched is one."]}}